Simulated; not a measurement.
{"fragment": "Ni(CO)", "formula": "NiCO", "face": "NiSi₂(111)", "about": "Part of a network of reactions for the thermal atomic layer deposition of NiSi2 on itself. The slab was cut from the crystal at rev-vdW-DF2's lattice (a = 5.437 Å), and is 10.9 Å thick, with its lowest 50% of atoms held and Si outermost. In rev-vdW-DF2 it had the lowest surface energy of 18 endings of 9 low-index faces that aren't polar, each in its smallest cell, at chemical potentials midway between those of the film's equilibria with its two neighbouring solids. In rev-vdW-DF2's tests of this slab with Cl, CO and an adatom, a finer k-mesh than the energies' moved an energy of adsorption by up to 0.02 eV (2.5%), a wider cell (where the site was the same) by 0.009 eV (1.1%), and more held layers by 0.01 eV (1.2%), where the percentages are of those energies' mean size.", "method": "Plane-wave PAW DFT. rev-vdW-DF2 made the structures and vibrations, from starts that learned potentials proposed, and r²SCAN+rVV10, optB88-vdW and RPBE are single points on those structures. optB88-vdW is close kin to rev-vdW-DF2, so their agreement shows little, and RPBE has no dispersion, so it binds large fragments too weakly. A star marks what is adsorbed. Each fragment is alone in its cell on a clean face, where a film that grows is crowded and rough. Energies are electronic, with no zero-point energy unless they say so. The slab is Ni36Si72, with its lowest 54 atoms held, in a cell of 1.15 nm² by 27.5 Å, with a dipole correction. Its k-mesh is 2×2 shifted for structures and 3×3 shifted for energies, which are extrapolated from a Gaussian smearing of 0.2 eV. Each energy had a search for lower electronic states. rev-vdW-DF2's also tested for a magnet, and the other methods have spin only where it found one. Free molecules and solids were relaxed in rev-vdW-DF2 too, in cells and meshes of their own, and each method has one cutoff for them and the slab. Atoms count as bonded within 1.22 times the sum of their covalent radii plus 0.1 Å, and hollows of different stacking aren't told apart. Wavenumbers are with the slab held still, so by the reduced mass the stretch of a bond to one of its atoms is too low, by up to about half where that atom is much the lighter.", "search": "The learned potential PET-MAD relaxed 112 starts, which were made by docking it at random sites. It then tried 64 changes to the lowest. Another learned potential relaxed 144 more starts. DFT relaxed 3 of the proposed structures.", "known_errors": ["Against 9 binding energies of H, O and small molecules on Ru, Rh and Ir, derived from measurements, the mean absolute error was 0.33 eV (29% of the mean size) in rev-vdW-DF2, 0.49 (43%) in r²SCAN+rVV10, 0.33 (29%) in optB88-vdW and 0.29 (25%) in RPBE. In rev-vdW-DF2, all of them were too strong. RPBE's error is mostly that of NH₃ and two alkanes, which it binds too weakly or not at all. In rev-vdW-DF2, 7 differences between them of over 0.2 eV (0.61 on average) were 25% off, and 100% had the right sign. So rev-vdW-DF2 missed our pass mark (0.2 eV and 25%, with differences under 50% off and 85% right in sign). Trends between faces are barely tested. No measured case had a halogen, a precursor or a large ligand, or was on Mo or a compound.", "In all 26 whole reactions that were checked against tabulated enthalpies (of metal halides, carbonyls and RuO₄), all four methods put the way from the gaseous precursor to the film too far uphill, by a mean 1.6 to 1.9 eV a molecule (47% to 57% of the mean size). Their spread doesn't show this error, and how it's shared among the steps is unknown.", "A random 75 early fragments were searched again, about three times as hard and from another seed. In rev-vdW-DF2 that found a state over 0.1 eV lower (3% of a mean formation energy) in 6 of them, by at most 0.8 eV. The larger ones among them had had about 50 to 65 starts on PET-MAD, where later ones have 112."], "first_starts_that_became_something_else_on_PET-MAD": {"Ni* + CO*": 1}, "formation_energy_eV": {"reaction": "Ni(solid) + CH4(g) + H2O(g) → Ni(CO)* + 3 H2(g)", "rev-vdW-DF2": 0.94, "r²SCAN+rVV10": 1.13, "optB88-vdW": 0.89, "RPBE": 1.07, "range": "0.24 eV, 24% of their mean size (0.24 eV without RPBE)", "signs": "agree"}, "in_rev-vdW-DF2": {"bonded": "Ni to 3 Ni and 4 Si", "bonds_to_the_slab_Å": {"Ni1–Si(s)": [2.33, 2.36, 2.36, 2.36], "Ni1–Ni(s)": [2.65, 2.65, 2.66]}, "own_bonds_Å": {"Ni1–C2": 1.78, "C2–O3": 1.15}, "bader_charge_e": -0.18, "bader_charges_e": {"Ni1": -0.02, "C2": 0.94, "O3": -1.1}, "work_function_eV": {"clean": 4.74, "with_it": 4.83}, "d_band_centre_of_the_bonded_atoms_when_clean_eV": -2.67, "largest_move_of_a_slab_atom_Å": 0.15, "wavenumbers_cm-1": "46 49 160 165 167 395 396 474 2031", "poses_and_their_eV_above_it_on_the_structures_mesh": [["Ni to 3 Ni and 4 Si", 0.0], ["Ni to 1 Ni and 3 Si", 0.74]], "structure_Å": "Ni1 0.00 0.00 0.74; C2 0.01 0.00 2.53; O3 0.02 -0.01 3.67; Si(s) 0.00 0.00 -1.59; Ni(s) -1.91 -1.10 -0.74; Ni(s) 1.90 -1.10 -0.75; Ni(s) 0.00 2.20 -0.74; Si(s) 0.00 -2.25 0.04; Si(s) -1.95 1.13 0.04; Si(s) 1.95 1.13 0.04"}, "run_times": ["a search for a fragment's poses with the learned potential PET-MAD (111 atoms): 1,196 s on 16 vCPUs (AMD EPYC).", "relaxations with a learned potential, and not DFT (111 atoms): 26 s on one shared H100.", "rev-vdW-DF2 relaxation of a slab, 4 runs (108 to 111 atoms): 33 to 246 s each on 16 vCPUs (AMD EPYC, Intel Xeon).", "rev-vdW-DF2 single point on a slab, with a search for lower electronic states, 3 runs (108 to 111 atoms): 26 to 427 s each on 16 vCPUs (AMD EPYC).", "r²SCAN+rVV10 single point on a slab, with a search for lower electronic states, 2 runs (108 to 111 atoms): 128 to 203 s each on 16 vCPUs (AMD EPYC).", "optB88-vdW single point on a slab, with a search for lower electronic states, 2 runs (108 to 111 atoms): 47 to 54 s each on 16 vCPUs (AMD EPYC).", "RPBE single point on a slab, with a search for lower electronic states, 2 runs (108 to 111 atoms): 45 to 71 s each on 16 vCPUs (AMD EPYC).", "rev-vdW-DF2 force constants of an adsorbate by finite differences in the DFT code (111 atoms): 511 s on 16 vCPUs (AMD EPYC)."]}